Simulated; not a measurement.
{"formula": "Cs3AgF5", "space_group": "P4/mbm", "property": "Bader charges", "method": {"name": "r²SCAN, with Bader's analysis of the density", "program": "our DFT code", "known_error": "In our tests on over 100 crystals, our DFT code's and VASP's mean charges of an element differed by 0.01 e in the median, and by about 0.3 e at most, in perchlorates, where our DFT code's match a calculation with all the electrons."}, "notes": ["Sites are numbered by element in the order of the structure's list, and are given only where an element's atoms differ by 0.05 e or more.", "A Bader charge is not an oxidation state: in a salt it's usually smaller, and in an alloy it also counts how the atoms share the space.", "Our own script averages the atoms' charges, and gives any maximum of the density on a bond between two like atoms of a non-metal or metalloid to those atoms.", "The remaining notes are on the crystal's structure and ground state.", "r²SCAN can choose the wrong magnetic order, or give one to a crystal that really has none."], "caution": "The crystal's structure or ground state is in some doubt; see the notes after the results.", "values": {"mean_charges_e": {"Cs": 0.91, "Ag": 1.12, "F": -0.77}, "charges_of_unlike_sites_e": {"F1": -0.89, "F2": -0.74}, "mean_basin_volumes_Å3": {"Cs": 34.7, "Ag": 20.6, "F": 17.1}}, "structure": {"cell": {"a": 7.82, "c": 6.872}, "sites": [["Cs", "2a", 0, 0, 0], ["Cs", "4h", 0.1732, 0.6732, 0.5], ["Ag", "2d", 0, 0.5, 0], ["F", "2b", 0, 0, 0.5], ["F", "8k", 0.3644, 0.8644, 0.2056]], "relaxed_in": "r²SCAN", "starting_structure": "a calculated one from the Alexandria database"}, "ground_state": {"method": "r²SCAN", "program": "our DFT code", "energy_above_hull_meV_per_atom": 41, "magnetic_order": "ferromagnetic", "kind_of_order_is_decided_in_this_method": false}, "notes_on_the_results": {"notes": ["The remaining notes are on the crystal's structure and ground state.", "The magnetic order is undecided, since the lowest states are too close to rank with confidence.", "Without a U, the gap in r²SCAN of a compound with moments on an open d shell can be several times too narrow."]}, "run_times": {"this_property": ["Our DFT code, r²SCAN single point with Bader charges (18 atoms, 96 k-points, spin-polarised): 31 s on 16 vCPUs (Intel Xeon)."]}}